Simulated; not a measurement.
{"formula": "C6H14F2MoN2O4", "space_group": "C2/c", "property": "relaxed structure and formation energy", "method": {"name": "r²SCAN+rVV10", "program": "dft", "known_error": "On molecular and organic crystals with hydrogen in our tests, none with a Hubbard U, it put 14 formation energies 0.1 eV per atom below their measured enthalpies, and made volumes 5% too small, on average. Its competing phases and elements may have used any of our builds. Put on one zero, their energies agreed within 0.13 meV per atom in nine of ten, but about one magnetic run in fifty ended in another state."}, "notes": ["DFT took every step of the relaxation. No distortion of lower symmetry was looked for, except any that an order of spins or orbitals brings, so the crystal may be unstable against one.", "The hull is built from a list of measured and predicted phases of these elements, in the same method. Most of those were relaxed by a learned potential and then loosely by DFT, which in a few left the potential's cell as it was.", "In our tests the cohesive energies of 22 transition metals missed by 0.4 eV per atom on average, and a compound carries its elements' errors in proportion.", "The formation energy leaves out zero-point energy, which matters with so much hydrogen.", "The cohesive energy is relative to free atoms, and not to free molecules.", "An organic compound can lie far above the hull and still keep, since its bonds change only over high barriers.", "The groups are judged by their atoms' distances, and leave out bonds to metals.", "A label such as H1 counts that element's sites, in the structure's order.", "Another structure of this formula may hold other molecules, as an isomer does, and then isn't a form of the same compound.", "In a crystal of molecules, the gap in r²SCAN+rVV10 was typically 35 to 45% narrower than by G₀W₀ in our tests."], "values": {"formation_energy_eV_per_atom": -0.702, "energy_above_hull_meV_per_atom": 162, "cohesive_energy_eV_per_atom": 4.42, "band_gap_eV": 3.33, "gap_is_direct": true, "least_direct_gap_eV": 3.33, "density_g_per_cm3": 1.97, "volume_Å3_per_atom": 9.08, "magnetic_order": "none", "covalent_groups_of_non_metals_per_formula_unit": {"C3H7NO": 2}, "dimensions_of_bonding": 0, "is_polar": false, "nearest_neighbours_Å": {"H–C": 1.09, "C–O": 1.26, "N–C": 1.32, "Mo–O": 1.7, "Mo–F": 1.9}, "neighbours": {"N": "3 C (1 at 1.32, 1 at 1.45 and 1 at 1.46 Å)", "H1, H2, H3, H4, H5, H6 and H7": "1 C at 1.09 to 1.10 Å", "Mo": "4 O (2 at 1.70 and 2 at 2.25 Å) and 2 F at 1.90 Å [MoO₄F₂ octahedron, uneven bonds, angles 77 to 105°]", "C1": "1 H at 1.10 Å, 1 O at 1.26 Å and 1 N at 1.32 Å (O–C–N 123°)", "C2 and C3": "3 H at 1.09 Å and 1 N at 1.45 to 1.46 Å", "O1": "1 Mo at 1.70 Å", "O2": "1 C at 1.26 Å and 1 Mo at 2.25 Å (C–O–Mo 120°)", "F": "1 Mo at 1.90 Å"}, "lowest_mixture_of_other_formulas": [{"formula": "NH4F", "space_group": "P-43m", "share_of_atoms": 0.414, "formation_energy_eV_per_atom": -0.962, "structure_is_from": "our own calculations"}, {"formula": "H2O", "space_group": "R-3", "share_of_atoms": 0.207, "formation_energy_eV_per_atom": -1.067, "structure_is_from": "the Materials Project"}, {"formula": "C", "share_of_atoms": 0.19}, {"formula": "MoO2", "space_group": "P2_1/c", "share_of_atoms": 0.103, "formation_energy_eV_per_atom": -2.156, "structure_is_from": "the Materials Project"}, {"formula": "CH4", "space_group": "I-43m", "share_of_atoms": 0.086, "formation_energy_eV_per_atom": -0.258, "structure_is_from": "the Materials Project"}], "energy_above_that_mixture_meV_per_atom": 162}, "measured": ["The calculation began from the structure of COD 4315391 (Shorafa et al., Inorganic Chemistry, 2010, doi:10.1021/ic1000864).", "Measured: volume 9.67 Å³/atom (173 K, diffraction)."], "structure": {"cell": {"a": 12.026, "b": 7.845, "c": 11.356, "beta": 100.54}, "sites": [["N", "8f", 0.1314, 0.0902, 0.0301], ["H", "8f", 0.076, 0.3371, 0.0169], ["H", "8f", 0.1245, 0.2148, 0.1916], ["H", "8f", 0.0919, 0.0075, 0.6887], ["H", "8f", 0.1503, 0.1728, 0.5318], ["H", "8f", 0.1005, 0.0834, 0.3882], ["H", "8f", 0.2336, 0.0609, 0.1989], ["H", "8f", 0.255, 0.4376, 0.5442], ["Mo", "4e", 0, 0.5473, 0.25], ["C", "8f", 0.0955, 0.2258, 0.9661], ["C", "8f", 0.1461, 0.0902, 0.1601], ["C", "8f", 0.1586, 0.0665, 0.4726], ["O", "8f", 0.0814, 0.4145, 0.3487], ["O", "8f", 0.0834, 0.2289, 0.8537], ["F", "8f", 0.1092, 0.3981, 0.654]], "relaxed_in": "r²SCAN+rVV10", "before_relaxation": {"source": "a measured one from the Crystallography Open Database", "space_group": "C2/c", "cell": {"a": 12.539, "b": 7.824, "c": 11.571, "beta": 98.98}, "sites": [["N", "8f", 0.133, 0.0963, 0.0282], ["H", "8f", 0.065, 0.313, 0.004], ["H", "8f", 0.1073, 0.2002, 0.1807], ["H", "8f", 0.1104, 0.0043, 0.6828], ["H", "8f", 0.14, 0.1546, 0.4946], ["H", "8f", 0.1691, 0.0363, 0.391], ["H", "8f", 0.2203, 0.1021, 0.1898], ["H", "8f", 0.2452, 0.4387, 0.4924], ["Mo", "4e", 0, 0.5558, 0.25], ["C", "8f", 0.0862, 0.2204, 0.9636], ["C", "8f", 0.1436, 0.0988, 0.1559], ["C", "8f", 0.1779, 0.051, 0.4761], ["O", "8f", 0.0705, 0.4213, 0.3485], ["O", "8f", 0.0761, 0.2228, 0.8538], ["F", "8f", 0.1114, 0.3921, 0.6617]]}}, "notes_on_the_results": {"notes": ["Its volume ends 6% smaller than in the measured structure from which it began. The calculation leaves out thermal and zero-point expansion.", "The strongest bonds, judged by their lengths, form separate MoC₆O₄N₂H₁₄F₂ groups, and the shortest contact between those is H–F at 2.30 Å. Between atoms other than H it is C–O at 3.13 Å.", "Started from a learned potential's guess instead, DFT ends with 36 of the 58 atoms over 0.15 Å from the places that are given, by up to 0.92 Å for H, in a cell that is strained by up to 3%. That is 19 meV higher for all 58 atoms together, though on another k-mesh.", "The formation energy is relative to N₂ molecules, H₂ molecules, bcc Mo, graphite, O₂ molecules and F₂ molecules.", "The NH₄F in the mixture lies 11 meV per atom below a measured form, which is in space group P6_3mc (COD 2107259).", "Another structure of this formula, a measured one (COD 4315391) in space group C2/c too, is level with the crystal, and its volume is about 2% larger.", "No moments survive from a start with parallel spins.", "The band gap is direct, at Γ. The conduction bands are as low at the zone-boundary point k = (0.5, 0.5, 0), to within 0.01 eV. Here k is in the reciprocal axes of the conventional cell."]}, "run_times": {"relaxation_and_ground_state": ["The learned potential PET-MAD, first guess at the structure, which DFT may not use (58 atoms): 42 s on 4 vCPUs (AMD EPYC).", "r²SCAN+rVV10 single point, 2 runs (58 atoms, 18 k-points, spin-polarised): 9 to 10 s each on 16 vCPUs (AMD EPYC).", "r²SCAN+rVV10 relaxation, 5 runs (58 atoms): from 16 s (72 k-points, 2 steps) to 27 s (16 k-points, 16 steps) on 16 vCPUs, summing to 1.9 min.", "r²SCAN+rVV10 single point with band energies, 2 runs (58 atoms, 18 k-points): 11 s (bands at 22 k-points) and 17 s (bands at 55 k-points) on 16 vCPUs (AMD EPYC).", "Together these used 45 vCPU-minutes."]}}